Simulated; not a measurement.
{"formula": "TlLaOSe", "space_group": "C2/m", "property": "Bader charges", "method": {"name": "r²SCAN+rVV10, with Bader's analysis of the density", "program": "our DFT code", "known_error": "In our tests on over 100 crystals, our DFT code's and VASP's mean charges of an element differed by 0.01 e in the median, and by about 0.3 e at most, in perchlorates, where our DFT code's match a calculation with all the electrons."}, "notes": ["A Bader charge is not an oxidation state: in a salt it's usually smaller, and in an alloy it also counts how the atoms share the space.", "Our own script averages the atoms' charges, and gives any maximum of the density on a bond between two like atoms of a non-metal or metalloid to those atoms.", "The values leave out spin–orbit coupling.", "The remaining notes are on the crystal's structure and ground state.", "Without spin–orbit coupling, a narrow gap in r²SCAN+rVV10 of a compound of Sb, Te, Hg or Tl can be too wide as well as too narrow.", "With spin–orbit coupling a gap in r²SCAN+rVV10 is usually too narrow, so it needn't be nearer the real one than the gap without."], "values": {"mean_charges_e": {"Tl": 0.45, "La": 2.02, "O": -1.34, "Se": -1.13}, "mean_basin_volumes_Å3": {"Tl": 30.1, "La": 19.5, "O": 13.1, "Se": 33.0}}, "structure": {"cell": {"a": 5.657, "b": 5.613, "c": 12.067, "beta": 92.88}, "sites": [["Tl", "4i", 0.239, 0, 0.3992], ["La", "4i", 0.2615, 0, 0.1043], ["O", "4g", 0, 0.2499, 0], ["Se", "4i", 0.2301, 0, 0.7383]], "relaxed_in": "r²SCAN+rVV10", "starting_structure": "a calculated one from the Open Quantum Materials Database"}, "ground_state": {"method": "r²SCAN+rVV10", "program": "our DFT code", "energy_above_hull_meV_per_atom": 29, "magnetic_order": "none"}, "notes_on_the_results": {"notes": ["The remaining notes are on the crystal's structure and ground state.", "The crystal's relaxation began in space group P2_1/c with 16 atoms in the primitive cell, and ended within 0.03 Å of the higher symmetry of space group C2/m."]}, "run_times": {"this_property": ["Our DFT code, r²SCAN+rVV10 single point with Bader charges (8 atoms, 196 k-points): 30 s on 4 vCPUs (Intel Xeon)."]}}